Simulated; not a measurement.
{"formula": "Li2SrPH", "space_group": "Cmcm", "property": "effective masses", "method": {"name": "r²SCAN without spin–orbit coupling or phonons, as the bare bands' conductivity masses, averaged over each edge's carriers at 300 K", "program": "The DFT code and BoltzTraP2 26.3.1", "known_error": "In our tests against HSE06 with spin–orbit coupling, r²SCAN's mean masses were 8% off for the electrons of 12 semiconductors and 13% off for the holes of nine, which were mostly too light."}, "notes": ["A carrier's mass is the harmonic mean over directions.", "The distance to the next band is the least at one k-point, among the states within 0.1 eV of the edge.", "Coordinates of k are in the reciprocal axes of the conventional cell.", "The remaining notes are on the crystal's structure and ground state.", "The gap in r²SCAN is typically 20 to 30% too narrow, by our tests."], "values": {"electron_mass_mₑ": 0.88, "electron_masses_by_direction_mₑ": {"along a": 0.64, "along c": 0.8, "along b": 1.6}, "electron_density_of_states_mass_mₑ": 1.5, "effective_density_of_conduction_states_at_300_K_per_cm3": 4.5e+19, "conduction_bottom_at": "near k = (0.41, 0, 0)", "distance_to_the_next_conduction_band_eV": 0.65, "hole_mass_mₑ": 0.6, "hole_masses_by_direction_mₑ": {"along a": 0.36, "along c": 0.58, "along b": 2.1}, "hole_density_of_states_mass_mₑ": 0.83, "effective_density_of_valence_states_at_300_K_per_cm3": 1.9e+19, "valence_top_at": "zone-boundary point k = (0, 1, 0)", "distance_to_the_next_valence_band_eV": 0.0}, "structure": {"cell": {"a": 4.125, "b": 10.953, "c": 7.186}, "sites": [["Li", "8f", 0, 0.1699, 0.0634], ["Sr", "4c", 0, 0.4362, 0.25], ["P", "4c", 0, 0.7172, 0.25], ["H", "4a", 0, 0, 0]], "relaxed_in": "r²SCAN", "starting_structure": "a calculated one from the Alexandria database"}, "ground_state": {"method": "r²SCAN", "program": "dft", "energy_above_hull_meV_per_atom": 11, "magnetic_order": "none"}, "run_times": {"this_property": ["r²SCAN single point with band energies, 2 runs (10 atoms, 72 k-points): 6 s (bands at 1 k-point) and 11 s (bands at 70 k-points) on 4 vCPUs (Intel Xeon).", "r²SCAN single point with band energies, 5 runs (10 atoms, 72 k-points): from 5 s (bands at 226 k-points) to 14 s (bands at 285 k-points) on 16 vCPUs (Intel Xeon), summing to 45 s.", "BoltzTraP2, band interpolation and Boltzmann transport (10 atoms, 4 bands, 797 irreducible k-points): 33 s on 4 vCPUs (AMD EPYC).", "Together these used 15 vCPU-minutes."]}}